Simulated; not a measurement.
{"material": "amorphous Al₀.₆Sc₀.₄O₁.₅ on InGaAs₂", "family": "amorphous insulators on silicon, germanium and other cubic channels", "design": {"channel": "InGaAs2", "host": "Al", "guest": "Sc", "share": 0.4, "nitrogen": 0}, "what": "one periodic stack of amorphous Al₀.₆Sc₀.₄O₁.₅ and InGaAs₂(001), with two interfaces", "formula": "Al38Ga24In24Sc26As40O108", "method": "A stack is periodic, with two abrupt interfaces on InGaAs₂(001), and has no native oxide, interlayer, hydrogen or fixed charge. Both of the channel's faces end in Ga and In. The insulator has just enough extra anions to take the electrons of the faces' cut bonds. The channel is an unstrained, ordered cell of eight atoms, and not a random alloy. The insulator was melted and quenched between the faces by the learned potential PET-MAD, with every mass set to 25 u, under restraints that keep the channel whole, its back bonds free of anions, the anions apart and the film unpolarised. Then r²SCAN relaxed it for up to about eight steps at one k-point, with the channel's inner planes held, and lined up the two sides by the potentials at their atoms. The insulator's edges are medians over 6 cells of the glass alone, which PET-MAD quenched and r²SCAN relaxed. They are from PBE0 with 1/ε∞ of exact exchange, in one snapshot of PET-MAD's zero-point and 300 K vibrations. The channel's edges are HSE06's at r²SCAN's lattice, with the valence edge raised as spin–orbit coupling raises r²SCAN's. The code is our DFT code, but for the channel's lattice and spin–orbit shift and the glass's ε∞, which are VASP's.", "check_against_measurements": {"summary": "This method failed its check, against internal photoemission from one group on 12 channels and photoemission from seven groups on silicon. Between channels, a change in the insulator's conduction edge over the channel's valence edge was 0.68 eV off (root mean square), where 0.5 was allowed and predicting no change gives 0.70. A change of insulator was 0.69 eV off for electrons, against 0.64, and 0.87 for holes, against 0.92. Without silica, both were about twice as far off as predicting no change. Against internal photoemission, the conduction edges of insulators other than silica lay 0.5 eV too low on silicon, on average, and 0.5 eV too high on germanium. Barriers for holes were 0.7 eV too high on average, and Al₂O₃'s and HfO₂'s on silicon 0.9 to 2.3 eV too high. Nine of the alloy channels weren't compared, SiGe among them. The channel's gap, which the barrier for electrons subtracts, is unchecked, as are the density, the permittivity and the bonds.", "properties": {}}, "caveats": ["The potential feels no long-range field, and it sets where the ions near the interface end up, and so the interface's dipole. Melting eight pairs again in r²SCAN moved their mean barriers by up to 0.7 eV, and the standard errors leave that out.", "A stack has a gap if r²SCAN gives it over 0.3 eV at its one k-point. The others are averaged in, and the mean is unsound if they are the majority.", "By our own rule, a cell is partly crystallised if its cations' strongest Bragg peak is over half a perfect crystal's. Glassy ones have 0.15 to 0.4 of it, and some lie between.", "The hybrid's gaps of these glasses can miss those of real films by about 2 eV either way. Silica's is 9.9 eV against a measured 8.9 (Afanas'ev and Stesmans, 2000)."], "against_photoemission": "This very pair wasn't compared. In the check's Al₂O₃ on InGaAs₂, the insulator's conduction edge over the channel's valence edge is 0.27 eV below one group's measured value, and the barrier for holes is 1.33 eV above what follows from that group's gap of the insulator. This design may miss by another amount.", "this_stack": {"electron_barrier_ev": 3.227, "hole_barrier_ev": 2.77, "r2scan_gap_at_one_k_point_ev": 1.451}, "mean_of_all_stacks": {"electron_barrier_ev": 2.915, "hole_barrier_ev": 3.08, "percent_with_a_gap": 100.0}, "partly_crystallised": false, "strongest_bragg_peak_of_the_cations": 0.183, "mean_atom_of_the_channel_faces": {"bonds_to_insulator_anions": 2.125, "bonds_to_insulator_cations": 0.375, "bonds_along_the_face": 0.0, "share_with_under_four_bonds": 0.062}, "largest_force_left_ev_angstrom": 0.04, "quench_ps": 13.8, "structure_from_learned_potential": {"lattice_angstrom": [[11.782, 0.0, 0.0], [0.0, 11.782, 0.0], [0.0, 0.0, 33.249]], "sites_fractional": [["Ga", 0.9963, 0.0225, 0.4399], ["In", 0.214, 0.229, 0.4459], ["Ga", 0.0105, 0.5299, 0.4323], ["In", 0.2263, 0.7259, 0.4309], ["Ga", 0.5089, 0.0414, 0.4428], ["In", 0.7267, 0.2822, 0.4669], ["Ga", 0.503, 0.522, 0.4274], ["In", 0.786, 0.7907, 0.4471], ["As", 0.1137, 0.3762, 0.3982], ["As", 0.3761, 0.1401, 0.3983], ["As", 0.111, 0.8871, 0.3977], ["As", 0.3807, 0.6358, 0.3879], ["As", 0.6346, 0.3839, 0.3993], ["As", 0.8701, 0.1532, 0.4054], ["As", 0.6179, 0.8884, 0.4053], ["As", 0.8817, 0.6493, 0.3954], ["Ga", 0.9948, 0.2505, 0.3555], ["In", 0.2533, 0.0045, 0.3539], ["Ga", 0.0048, 0.7604, 0.352], ["In", 0.2472, 0.4934, 0.3516], ["Ga", 0.5063, 0.2583, 0.3557], ["In", 0.7553, 0.0106, 0.3575], ["Ga", 0.5096, 0.7633, 0.3534], ["In", 0.7569, 0.5078, 0.353], ["As", 0.1151, 0.125, 0.31], ["As", 0.385, 0.375, 0.31], ["As", 0.1151, 0.625, 0.31], ["As", 0.385, 0.875, 0.31], ["As", 0.6151, 0.125, 0.31], ["As", 0.885, 0.375, 0.31], ["As", 0.6151, 0.625, 0.31], ["As", 0.885, 0.875, 0.31], ["Ga", 0.0, 0.0, 0.2658], ["In", 0.25, 0.25, 0.2658], ["Ga", 0.0, 0.5, 0.2658], ["In", 0.25, 0.75, 0.2658], ["Ga", 0.5, 0.0, 0.2658], ["In", 0.75, 0.25, 0.2658], ["Ga", 0.5, 0.5, 0.2658], ["In", 0.75, 0.75, 0.2658], ["As", 0.1151, 0.375, 0.2215], ["As", 0.385, 0.125, 0.2215], ["As", 0.1151, 0.875, 0.2215], ["As", 0.385, 0.625, 0.2215], ["As", 0.6151, 0.375, 0.2215], ["As", 0.885, 0.125, 0.2215], ["As", 0.6151, 0.875, 0.2215], ["As", 0.885, 0.625, 0.2215], ["Ga", 0.0, 0.25, 0.1772], ["In", 0.25, 0.0, 0.1772], ["Ga", 0.0, 0.75, 0.1772], ["In", 0.25, 0.5, 0.1772], ["Ga", 0.5, 0.25, 0.1772], ["In", 0.75, 0.0, 0.1772], ["Ga", 0.5, 0.75, 0.1772], ["In", 0.75, 0.5, 0.1772], ["As", 0.1151, 0.125, 0.1329], ["As", 0.385, 0.375, 0.1329], ["As", 0.1151, 0.625, 0.1329], ["As", 0.385, 0.875, 0.1329], ["As", 0.6151, 0.125, 0.1329], ["As", 0.885, 0.375, 0.1329], ["As", 0.6151, 0.625, 0.1329], ["As", 0.885, 0.875, 0.1329], ["Ga", 0.0036, 0.9975, 0.0896], ["In", 0.2587, 0.2388, 0.0861], ["Ga", 0.007, 0.4963, 0.089], ["In", 0.2504, 0.7497, 0.0883], ["Ga", 0.4994, 0.9971, 0.0868], ["In", 0.7522, 0.2513, 0.0877], ["Ga", 0.4985, 0.5048, 0.0893], ["In", 0.7457, 0.7561, 0.0869], ["As", 0.1227, 0.3723, 0.0429], ["As", 0.3918, 0.1131, 0.0394], ["As", 0.1312, 0.8883, 0.0422], ["As", 0.381, 0.6227, 0.0434], ["As", 0.6301, 0.4, 0.0466], ["As", 0.8829, 0.1105, 0.0462], ["As", 0.6052, 0.8666, 0.0375], ["As", 0.8953, 0.6322, 0.0464], ["Ga", 0.9794, 0.2585, 0.0079], ["In", 0.2613, 0.9634, 0.981], ["Ga", 0.0288, 0.7413, 0.007], ["In", 0.2865, 0.4654, 0.9988], ["Ga", 0.522, 0.2614, 0.0102], ["In", 0.7156, 0.0283, 0.0011], ["Ga", 0.4734, 0.7455, 0.9907], ["In", 0.7848, 0.501, 0.9984], ["Al", 0.8564, 0.2657, 0.7879], ["O", 0.857, 0.6971, 0.7807], ["O", 0.4318, 0.0097, 0.4902], ["Sc", 0.4616, 0.2683, 0.4914], ["O", 0.5034, 0.381, 0.8036], ["Al", 0.2491, 0.4308, 0.8998], ["Al", 0.7307, 0.1003, 0.8434], ["Al", 0.0624, 0.1476, 0.6322], ["Al", 0.8762, 0.1384, 0.7012], ["O", 0.3833, 0.0402, 0.6748], ["Al", 0.5344, 0.6957, 0.8011], ["O", 0.9937, 0.0936, 0.6747], ["O", 0.9936, 0.9438, 0.9236], ["O", 0.6407, 0.7531, 0.8316], ["Al", 0.9705, 0.4329, 0.7412], ["Sc", 0.7773, 0.8901, 0.6106], ["Al", 0.5951, 0.7098, 0.5143], ["O", 0.5569, 0.8718, 0.6786], ["O", 0.6921, 0.9629, 0.8276], ["O", 0.7833, 0.0215, 0.6967], ["O", 0.1943, 0.4317, 0.8501], ["O", 0.7301, 0.2061, 0.806], ["O", 0.2763, 0.7001, 0.6635], ["O", 0.8429, 0.4016, 0.7655], ["Sc", 0.4822, 0.1746, 0.7016], ["Sc", 0.8404, 0.6479, 0.6528], ["Al", 0.0121, 0.3798, 0.5829], ["O", 0.8009, 0.2399, 0.6717], ["O", 0.5544, 0.3906, 0.5906], ["Sc", 0.245, 0.3929, 0.5436], ["O", 0.5775, 0.1762, 0.4594], ["Al", 0.7929, 0.1451, 0.5614], ["Sc", 0.4957, 0.4591, 0.7461], ["Sc", 0.1301, 0.7871, 0.6741], ["Al", 0.3308, 0.726, 0.615], ["O", 0.891, 0.9293, 0.4707], ["O", 0.2024, 0.1263, 0.9657], ["O", 0.3306, 0.7175, 0.8958], ["Al", 0.5065, 0.0628, 0.8759], ["O", 0.3936, 0.1881, 0.7528], ["O", 0.3896, 0.4771, 0.8868], ["O", 0.1237, 0.085, 0.5876], ["O", 0.5977, 0.0882, 0.6621], ["O", 0.1367, 0.8347, 0.8532], ["O", 0.3924, 0.4791, 0.5405], ["O", 0.4288, 0.4294, 0.4637], ["O", 0.1129, 0.4602, 0.6119], ["O", 0.8431, 0.3283, 0.9967], ["O", 0.1022, 0.1033, 0.4713], ["Sc", 0.5492, 0.2263, 0.7846], ["O", 0.1558, 0.5482, 0.533], ["Al", 0.998, 0.1338, 0.8473], ["O", 0.5242, 0.2037, 0.5432], ["Al", 0.8545, 0.8846, 0.7113], ["Al", 0.3778, 0.8788, 0.508], ["Al", 0.8735, 0.3522, 0.9432], ["Sc", 0.3768, 0.4661, 0.826], ["Sc", 0.0181, 0.6998, 0.7574], ["O", 0.257, 0.5284, 0.9413], ["O", 0.8028, 0.703, 0.5962], ["Sc", 0.0289, 0.0299, 0.7571], ["Sc", 0.5726, 0.7263, 0.7136], ["O", 0.2881, 0.0143, 0.7947], ["Al", 0.2783, 0.3183, 0.6469], ["O", 0.9362, 0.57, 0.7226], ["Al", 0.4835, 0.5176, 0.5816], ["O", 0.4916, 0.6362, 0.953], ["O", 0.9751, 0.2722, 0.8238], ["Sc", 0.346, 0.2068, 0.9477], ["O", 0.4005, 0.86, 0.9622], ["Sc", 0.7664, 0.8442, 0.7911], ["O", 0.3994, 0.1164, 0.9046], ["O", 0.1807, 0.0789, 0.7299], ["Al", 0.7223, 0.1424, 0.6392], ["O", 0.0861, 0.3087, 0.5444], ["Al", 0.2368, 0.0592, 0.6815], ["O", 0.5675, 0.3118, 0.7306], ["Al", 0.3812, 0.8609, 0.9045], ["O", 0.5649, 0.5988, 0.5474], ["Al", 0.1184, 0.1937, 0.9286], ["Sc", 0.4508, 0.9696, 0.7875], ["O", 0.7686, 0.269, 0.5288], ["O", 0.5517, 0.6187, 0.4721], ["O", 0.8929, 0.4833, 0.6425], ["O", 0.4096, 0.5943, 0.6183], ["O", 0.7752, 0.2885, 0.9138], ["O", 0.8177, 0.061, 0.6087], ["O", 0.0872, 0.7237, 0.9594], ["Al", 0.6383, 0.9733, 0.7078], ["O", 0.8882, 0.9348, 0.7625], ["O", 0.6397, 0.1249, 0.8854], ["O", 0.2087, 0.7143, 0.5837], ["O", 0.494, 0.8045, 0.7665], ["O", 0.5978, 0.385, 0.5076], ["Al", 0.6993, 0.1762, 0.9305], ["O", 0.3577, 0.8863, 0.847], ["O", 0.7154, 0.0382, 0.5304], ["O", 0.7751, 0.864, 0.8952], ["Al", 0.8512, 0.7333, 0.5475], ["O", 0.9375, 0.4762, 0.4759], ["O", 0.1822, 0.9409, 0.6526], ["Sc", 0.1798, 0.7303, 0.5249], ["O", 0.3903, 0.8585, 0.6144], ["Sc", 0.2735, 0.7401, 0.8365], ["Sc", 0.2701, 0.9766, 0.5956], ["Al", 0.6373, 0.3119, 0.5541], ["Sc", 0.0638, 0.6086, 0.589], ["O", 0.6103, 0.1718, 0.9745], ["O", 0.527, 0.9153, 0.8914], ["O", 0.328, 0.482, 0.7658], ["Al", 0.1994, 0.5502, 0.7619], ["O", 0.425, 0.0627, 0.5943], ["O", 0.8649, 0.499, 0.9447], ["O", 0.2438, 0.9298, 0.916], ["O", 0.1442, 0.6138, 0.7177], ["Al", 0.2625, 0.1432, 0.7697], ["O", 0.1045, 0.632, 0.4615], ["Al", 0.9019, 0.3437, 0.6573], ["O", 0.8676, 0.0805, 0.8657], ["Al", 0.4914, 0.9612, 0.6389], ["Al", 0.5036, 0.5046, 0.5049], ["O", 0.9933, 0.6937, 0.5331], ["O", 0.1081, 0.1317, 0.8816], ["Sc", 0.208, 0.9905, 0.8499], ["O", 0.973, 0.2692, 0.6167], ["Al", 0.6532, 0.8619, 0.8678], ["O", 0.258, 0.4517, 0.6708], ["Al", 0.8588, 0.9767, 0.9088], ["O", 0.8426, 0.8239, 0.6625], ["O", 0.6885, 0.2193, 0.595], ["O", 0.8674, 0.8783, 0.5565], ["O", 0.3057, 0.3161, 0.5936], ["O", 0.6039, 0.5977, 0.7666], ["Sc", 0.5541, 0.0107, 0.5498], ["O", 0.0315, 0.6695, 0.6449], ["O", 0.4076, 0.3371, 0.9809], ["O", 0.0188, 0.8318, 0.718], ["O", 0.718, 0.6319, 0.6964], ["Al", 0.3842, 0.5972, 0.9204], ["O", 0.4184, 0.2771, 0.6588], ["O", 0.5164, 0.8341, 0.5239], ["Sc", 0.1007, 0.8288, 0.9131], ["O", 0.1988, 0.2423, 0.799], ["O", 0.7457, 0.7333, 0.5073], ["O", 0.9489, 0.4964, 0.5595], ["O", 0.4131, 0.6333, 0.8219], ["O", 0.9234, 0.1017, 0.5339], ["O", 0.6121, 0.9368, 0.6006], ["O", 0.0603, 0.0393, 0.813], ["O", 0.4655, 0.584, 0.702], ["O", 0.164, 0.6686, 0.7922], ["O", 0.1949, 0.1927, 0.6554], ["O", 0.2245, 0.3008, 0.9214], ["O", 0.5013, 0.0955, 0.8243], ["O", 0.0863, 0.4457, 0.7745], ["Al", 0.0116, 0.5448, 0.5134], ["Al", 0.8502, 0.9776, 0.5189], ["Sc", 0.0854, 0.1452, 0.533], ["O", 0.7097, 0.8465, 0.7334], ["Sc", 0.0805, 0.5135, 0.6718], ["Sc", 0.7736, 0.5756, 0.7501], ["O", 0.3059, 0.7637, 0.4851], ["O", 0.0011, 0.2628, 0.9499], ["O", 0.2604, 0.9034, 0.5409], ["O", 0.5629, 0.0507, 0.7441], ["Al", 0.3517, 0.5696, 0.6698], ["O", 0.0054, 0.3643, 0.6961], ["Al", 0.1136, 0.3474, 0.8155], ["O", 0.7853, 0.0587, 0.9455], ["O", 0.2859, 0.2667, 0.5018], ["O", 0.9176, 0.1732, 0.7504], ["Sc", 0.4572, 0.2374, 0.6012]]}, "structure_after_r2scan": {"lattice_angstrom": [[11.782, 0.0, 0.0], [0.0, 11.782, 0.0], [0.0, 0.0, 33.249]], "sites_fractional": [["Ga", 0.9838, 0.0032, 0.4415], ["In", 0.2019, 0.2013, 0.4473], ["Ga", 0.0067, 0.5114, 0.4334], ["In", 0.2244, 0.7294, 0.4315], ["Ga", 0.5025, 0.0209, 0.4419], ["In", 0.7226, 0.2575, 0.4674], ["Ga", 0.4909, 0.503, 0.4282], ["In", 0.7709, 0.7692, 0.4482], ["As", 0.1134, 0.3614, 0.3997], ["As", 0.3729, 0.1315, 0.3987], ["As", 0.1034, 0.8812, 0.3968], ["As", 0.3769, 0.6301, 0.3897], ["As", 0.6304, 0.3724, 0.4008], ["As", 0.8658, 0.1428, 0.4067], ["As", 0.6139, 0.8748, 0.4042], ["As", 0.8803, 0.6377, 0.3969], ["Ga", 0.9912, 0.2453, 0.356], ["In", 0.2492, 0.0001, 0.3539], ["Ga", 0.9989, 0.753, 0.3523], ["In", 0.2423, 0.488, 0.353], ["Ga", 0.5021, 0.2539, 0.3561], ["In", 0.7505, 0.0043, 0.358], ["Ga", 0.5049, 0.756, 0.3533], ["In", 0.7508, 0.5006, 0.3543], ["As", 0.1151, 0.125, 0.31], ["As", 0.385, 0.375, 0.31], ["As", 0.1151, 0.625, 0.31], ["As", 0.385, 0.875, 0.31], ["As", 0.6151, 0.125, 0.31], ["As", 0.885, 0.375, 0.31], ["As", 0.6151, 0.625, 0.31], ["As", 0.885, 0.875, 0.31], ["Ga", 0.0, 0.0, 0.2658], ["In", 0.25, 0.25, 0.2658], ["Ga", 0.0, 0.5, 0.2658], ["In", 0.25, 0.75, 0.2658], ["Ga", 0.5, 0.0, 0.2658], ["In", 0.75, 0.25, 0.2658], ["Ga", 0.5, 0.5, 0.2658], ["In", 0.75, 0.75, 0.2658], ["As", 0.1151, 0.375, 0.2215], ["As", 0.385, 0.125, 0.2215], ["As", 0.1151, 0.875, 0.2215], ["As", 0.385, 0.625, 0.2215], ["As", 0.6151, 0.375, 0.2215], ["As", 0.885, 0.125, 0.2215], ["As", 0.6151, 0.875, 0.2215], ["As", 0.885, 0.625, 0.2215], ["Ga", 0.0, 0.25, 0.1772], ["In", 0.25, 0.0, 0.1772], ["Ga", 0.0, 0.75, 0.1772], ["In", 0.25, 0.5, 0.1772], ["Ga", 0.5, 0.25, 0.1772], ["In", 0.75, 0.0, 0.1772], ["Ga", 0.5, 0.75, 0.1772], ["In", 0.75, 0.5, 0.1772], ["As", 0.1151, 0.125, 0.1329], ["As", 0.385, 0.375, 0.1329], ["As", 0.1151, 0.625, 0.1329], ["As", 0.385, 0.875, 0.1329], ["As", 0.6151, 0.125, 0.1329], ["As", 0.885, 0.375, 0.1329], ["As", 0.6151, 0.625, 0.1329], ["As", 0.885, 0.875, 0.1329], ["Ga", 0.0012, 0.9989, 0.0915], ["In", 0.2622, 0.2354, 0.0869], ["Ga", 0.0081, 0.4941, 0.0888], ["In", 0.2533, 0.7461, 0.0893], ["Ga", 0.5012, 0.9922, 0.0864], ["In", 0.7507, 0.2526, 0.0872], ["Ga", 0.5024, 0.5003, 0.0885], ["In", 0.7461, 0.7542, 0.086], ["As", 0.1191, 0.3624, 0.0439], ["As", 0.3923, 0.1087, 0.0409], ["As", 0.1375, 0.8974, 0.0484], ["As", 0.3741, 0.6099, 0.0437], ["As", 0.6323, 0.399, 0.0434], ["As", 0.8778, 0.1041, 0.0474], ["As", 0.5963, 0.8529, 0.0372], ["As", 0.8986, 0.6294, 0.0446], ["Ga", 0.9781, 0.2456, 0.0085], ["In", 0.2265, 0.9139, 0.9744], ["Ga", 0.041, 0.7485, 0.014], ["In", 0.2839, 0.4459, 0.9993], ["Ga", 0.5231, 0.2515, 0.0105], ["In", 0.7124, 0.0142, 0.004], ["Ga", 0.4542, 0.721, 0.9879], ["In", 0.7952, 0.4955, 0.9949], ["Al", 0.8366, 0.2301, 0.791], ["O", 0.8365, 0.658, 0.7823], ["O", 0.4217, 0.9874, 0.4876], ["Sc", 0.4544, 0.2387, 0.4905], ["O", 0.4864, 0.3425, 0.804], ["Al", 0.2346, 0.3931, 0.9018], ["Al", 0.7152, 0.0604, 0.845], ["Al", 0.0427, 0.1038, 0.6393], ["Al", 0.8505, 0.0996, 0.7048], ["O", 0.3656, 0.9995, 0.6749], ["Al", 0.5174, 0.6536, 0.8022], ["O", 0.9752, 0.0525, 0.6828], ["O", 0.9758, 0.8861, 0.9223], ["O", 0.6212, 0.7143, 0.8331], ["Al", 0.9523, 0.3934, 0.7435], ["Sc", 0.7648, 0.8515, 0.6109], ["Al", 0.567, 0.6879, 0.5162], ["O", 0.5363, 0.8315, 0.6801], ["O", 0.674, 0.9245, 0.8287], ["O", 0.7636, 0.9803, 0.6994], ["O", 0.1747, 0.3922, 0.853], ["O", 0.7116, 0.1689, 0.8091], ["O", 0.2472, 0.6561, 0.6597], ["O", 0.8245, 0.3646, 0.7682], ["Sc", 0.4672, 0.1343, 0.7033], ["Sc", 0.818, 0.6081, 0.6535], ["Al", 0.007, 0.323, 0.5856], ["O", 0.7811, 0.2001, 0.6736], ["O", 0.5425, 0.3581, 0.5911], ["Sc", 0.2332, 0.3457, 0.5444], ["O", 0.5767, 0.1513, 0.4597], ["Al", 0.7827, 0.1082, 0.5626], ["Sc", 0.4759, 0.4172, 0.746], ["Sc", 0.107, 0.7462, 0.675], ["Al", 0.3025, 0.6861, 0.6112], ["O", 0.8814, 0.9034, 0.4713], ["O", 0.1863, 0.0853, 0.9668], ["O", 0.3043, 0.6834, 0.8954], ["Al", 0.495, 0.034, 0.8804], ["O", 0.376, 0.1579, 0.7533], ["O", 0.3727, 0.4416, 0.8877], ["O", 0.0998, 0.0394, 0.5958], ["O", 0.5829, 0.0463, 0.6642], ["O", 0.1199, 0.7934, 0.8506], ["O", 0.3766, 0.4437, 0.5407], ["O", 0.4209, 0.4023, 0.4631], ["O", 0.0957, 0.4211, 0.6123], ["O", 0.8458, 0.3225, 0.997], ["O", 0.0929, 0.0763, 0.4728], ["Sc", 0.5327, 0.1875, 0.7863], ["O", 0.1219, 0.4823, 0.5279], ["Al", 0.9817, 0.096, 0.8487], ["O", 0.5101, 0.1721, 0.5433], ["Al", 0.8367, 0.8437, 0.7123], ["Al", 0.3479, 0.8736, 0.5112], ["Al", 0.8722, 0.3299, 0.9425], ["Sc", 0.3587, 0.4233, 0.8269], ["Sc", 0.9975, 0.6575, 0.759], ["O", 0.2387, 0.4975, 0.9416], ["O", 0.7846, 0.6626, 0.596], ["Sc", 0.0084, 0.9982, 0.7569], ["Sc", 0.5524, 0.685, 0.7147], ["O", 0.2783, 0.9807, 0.7962], ["Al", 0.2651, 0.2754, 0.649], ["O", 0.9177, 0.5301, 0.7253], ["Al", 0.4677, 0.4834, 0.5819], ["O", 0.4711, 0.6077, 0.9515], ["O", 0.9578, 0.2347, 0.826], ["Sc", 0.3349, 0.1719, 0.9555], ["O", 0.3807, 0.8322, 0.9592], ["Sc", 0.7489, 0.8055, 0.7916], ["O", 0.3984, 0.0856, 0.9136], ["O", 0.1656, 0.0409, 0.7335], ["Al", 0.7049, 0.1027, 0.6401], ["O", 0.0847, 0.2488, 0.5495], ["Al", 0.2217, 0.0171, 0.6857], ["O", 0.5545, 0.271, 0.7321], ["Al", 0.3637, 0.8262, 0.9014], ["O", 0.5446, 0.572, 0.5487], ["Al", 0.1095, 0.16, 0.9295], ["Sc", 0.438, 0.9266, 0.7926], ["O", 0.7559, 0.2316, 0.5299], ["O", 0.5282, 0.5963, 0.4744], ["O", 0.8731, 0.4451, 0.6466], ["O", 0.3885, 0.5578, 0.6175], ["O", 0.774, 0.2606, 0.9148], ["O", 0.8038, 0.0232, 0.6107], ["O", 0.1278, 0.7468, 0.9697], ["Al", 0.6185, 0.9322, 0.7094], ["O", 0.872, 0.8956, 0.7638], ["O", 0.6316, 0.0904, 0.8883], ["O", 0.1855, 0.6659, 0.577], ["O", 0.4765, 0.7629, 0.7682], ["O", 0.5879, 0.3569, 0.5089], ["Al", 0.6983, 0.1483, 0.9313], ["O", 0.3446, 0.8421, 0.8443], ["O", 0.7064, 0.9981, 0.5331], ["O", 0.7486, 0.8297, 0.8994], ["Al", 0.8277, 0.6939, 0.5469], ["O", 0.9195, 0.4411, 0.4715], ["O", 0.1627, 0.9006, 0.6582], ["Sc", 0.151, 0.6495, 0.5162], ["O", 0.3641, 0.8201, 0.6131], ["Sc", 0.2582, 0.6982, 0.8342], ["Sc", 0.2591, 0.9561, 0.6015], ["Al", 0.6247, 0.2773, 0.5544], ["Sc", 0.0379, 0.565, 0.5895], ["O", 0.6156, 0.1569, 0.9772], ["O", 0.5075, 0.8822, 0.8909], ["O", 0.3098, 0.4408, 0.7671], ["Al", 0.1817, 0.5086, 0.762], ["O", 0.4239, 0.028, 0.5981], ["O", 0.8708, 0.4779, 0.9406], ["O", 0.2265, 0.8982, 0.9095], ["O", 0.126, 0.5735, 0.7181], ["Al", 0.2486, 0.1088, 0.7718], ["O", 0.1091, 0.6135, 0.4578], ["Al", 0.8828, 0.305, 0.6602], ["O", 0.8526, 0.0378, 0.8667], ["Al", 0.477, 0.9208, 0.6394], ["Al", 0.4898, 0.4749, 0.5057], ["O", 0.9603, 0.6284, 0.5325], ["O", 0.0901, 0.0944, 0.8836], ["Sc", 0.1887, 0.951, 0.8478], ["O", 0.9593, 0.2266, 0.6223], ["Al", 0.6337, 0.8244, 0.8687], ["O", 0.2411, 0.4103, 0.6717], ["Al", 0.8429, 0.9361, 0.9103], ["O", 0.8226, 0.7849, 0.6632], ["O", 0.6709, 0.1793, 0.5958], ["O", 0.8615, 0.8354, 0.5566], ["O", 0.294, 0.2737, 0.5958], ["O", 0.5842, 0.5566, 0.7673], ["Sc", 0.542, 0.9767, 0.5518], ["O", 0.0094, 0.6276, 0.6444], ["O", 0.4005, 0.3166, 0.9816], ["O", 0.9927, 0.7841, 0.7184], ["O", 0.699, 0.5931, 0.6979], ["Al", 0.3647, 0.5646, 0.9191], ["O", 0.4062, 0.2382, 0.6605], ["O", 0.4857, 0.812, 0.5268], ["Sc", 0.0917, 0.7829, 0.9099], ["O", 0.1848, 0.2047, 0.8025], ["O", 0.7195, 0.7102, 0.5081], ["O", 0.923, 0.4265, 0.5632], ["O", 0.3966, 0.5909, 0.8232], ["O", 0.917, 0.0618, 0.5374], ["O", 0.5988, 0.8935, 0.6019], ["O", 0.0439, 0.0042, 0.8134], ["O", 0.4423, 0.5463, 0.7021], ["O", 0.147, 0.6259, 0.7926], ["O", 0.1798, 0.151, 0.6594], ["O", 0.2178, 0.2637, 0.9246], ["O", 0.484, 0.0617, 0.8284], ["O", 0.0692, 0.4058, 0.7762], ["Al", 0.9703, 0.4757, 0.5176], ["Al", 0.8426, 0.941, 0.521], ["Sc", 0.0892, 0.082, 0.5379], ["O", 0.6915, 0.8056, 0.7346], ["Sc", 0.0623, 0.4731, 0.6725], ["Sc", 0.7546, 0.5355, 0.7516], ["O", 0.2688, 0.7579, 0.4917], ["O", 0.9971, 0.2382, 0.951], ["O", 0.2461, 0.9439, 0.5423], ["O", 0.543, 0.0093, 0.7465], ["Al", 0.331, 0.5318, 0.6684], ["O", 0.9876, 0.3251, 0.6986], ["Al", 0.0965, 0.3092, 0.8175], ["O", 0.7832, 0.0293, 0.9472], ["O", 0.2814, 0.2355, 0.5014], ["O", 0.893, 0.1369, 0.7536], ["Sc", 0.4502, 0.2036, 0.6028]]}, "definitions": "The barrier for holes is the channel's valence edge less the insulator's, and that for electrons is the insulator's conduction edge less the channel's. By our own rule, the glass's valence edge passes over one filled level for every 20 anions, which in oxides usually puts it 0.2 to 0.7 eV under the highest, and with nitrogen can put it further. Its conduction edge passes over up to as many empty levels that are spread over fewer than ten atoms.", "run_times": ["r²SCAN and HSE06 on the channel's crystal in our DFT code (8 atoms): 279 s on 16 vCPUs (AMD EPYC).", "melt, quench and vibrations of the glass with PET-MAD, 6 runs (120 atoms): 1,468 to 2,858 s each on 4 vCPUs (AMD EPYC, Intel Xeon).", "r²SCAN relaxation of the glass in our DFT code, 6 runs (120 atoms): 139 to 681 s each on 16 vCPUs (AMD EPYC).", "levels of the glass in our DFT code, once with HSE06 and twice with dielectric-dependent PBE0, 6 runs (120 atoms): 236 to 462 s each on 16 vCPUs (AMD EPYC, Intel Xeon).", "melt and quench of the insulator on the channel with PET-MAD, 10 runs (260 atoms): 1,115 to 1,648 s each on 16 vCPUs (AMD EPYC).", "r²SCAN relaxation of the stack in our DFT code, 10 runs (260 atoms): 337 to 635 s each on 16 vCPUs (Intel Xeon)."]}